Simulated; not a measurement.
{"formula": "ThIrAl", "space_group": "P-62m", "property": "electric field gradients and quadrupole couplings", "method": {"name": "r²SCAN", "program": "dft", "known_error": "These runs use's own PAW data, which differ from the ground state's."}, "notes": ["The gradients are for atoms at rest. Vzz is the tensor's principal value of largest size. A coupling is the size of eQVzz/h, for the isotope's tabulated quadrupole moment Q (Stone, IAEA, INDC(NDS)-0833, 2021). A site's number counts its element's sites in the structure's order.", "Spin–orbit coupling is left out, which can move the gradients at and beside Th and Ir. In our tests it moved some heavy elements' by next to nothing, and Bi's in Bi₂Se₃ by over half.", "We haven't compared a gradient at Th with measurement, so the known error doesn't cover it."], "caution": "Some of these results are doubtful; see the notes after them.", "structure": {"cell": {"a": 7.183, "c": 4.159}, "sites": [["Th", "3f", 0.4206, 0, 0], ["Ir", "1a", 0, 0, 0], ["Ir", "2d", "1/3", "2/3", 0.5], ["Al", "3g", 0.7734, 0, 0.5]], "relaxed_in": "r²SCAN", "starting_structure": "a calculated one from the Materials Project"}, "values": {"sites": {"Th": {"Vzz_1e21_V_per_m2": 28.9, "asymmetry": 0.8, "isotope": "229Th", "quadrupole_coupling_size_MHz": 2173, "highest_NQR_line_MHz": 594}, "Ir1": {"Vzz_1e21_V_per_m2": -16.2, "asymmetry": 0.0, "Vzz_axis": "along c", "isotope": "191Ir", "quadrupole_coupling_size_MHz": 320, "highest_NQR_line_MHz": 160}, "Ir2": {"Vzz_1e21_V_per_m2": 31.8, "asymmetry": 0.0, "Vzz_axis": "along c", "isotope": "191Ir", "quadrupole_coupling_size_MHz": 628, "highest_NQR_line_MHz": 314}, "Al": {"Vzz_1e21_V_per_m2": -2.13, "asymmetry": 0.77, "isotope": "27Al", "quadrupole_coupling_size_MHz": 7.53, "highest_NQR_line_MHz": 2.07}}}, "ground_state": {"method": "r²SCAN", "program": "dft", "energy_above_hull_meV_per_atom": 0, "magnetic_order": "none"}, "notes_on_the_results": {"notes": ["By Löwdin's projections in the DFT code, Ir1's d orbitals hold 8.03 electrons, and dxy + dx²−y² − (dxz + dyz)/2 − dz² is +0.01, with z along the axis of Vzz; Ir2's d orbitals hold 8.00 electrons, and dxy + dx²−y² − (dxz + dyz)/2 − dz² is +0.04, with z along the axis of Vzz. These counts move charge from anions to cations, so they compare only between sites with like neighbours, and to about 0.03 electron. A positive imbalance makes Vzz more positive, but uneven p orbitals, which aren't counted, often outweigh it.", "The gradient at Ir1 and Ir2 is less sure than the known error says.", "At Th and Al, a coarser mesh of k-points may change the gradient by up to a quarter, or by 0.04 × 10²¹ V/m² where it is small.", "The remaining notes are on the crystal's structure and ground state.", "Learned potentials relaxed some other structures of this formula and put them higher, and DFT didn't calculate them, so one may still be lower."]}, "run_times": {"this_property": ["r²SCAN single point with electric field gradients (9 atoms, 2,880 k-points): 3.3 min on 4 vCPUs (Intel Xeon).", "r²SCAN single point with electric field gradients on a coarser k-mesh as a check (9 atoms, 1,215 k-points): 51 s on 4 vCPUs (Intel Xeon).", "r²SCAN single point (9 atoms, 588 k-points): 34 s on 4 vCPUs (AMD EPYC).", "Together these used 19 vCPU-minutes."]}}